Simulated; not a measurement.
{"material": "amorphous Fe₇₈B₁₃Cr₉", "nominal_atomic_percent": {"B": 13.0, "Cr": 9.0, "Fe": 78.0}, "how_its_cells_were_made": "The learned potential PET-OMat-S 1.0 cooled 4 melts of about 100 atoms (starting temperature 2500 to 2700 K) at 68 to 74 K/ps, with its pressure corrected to DFT's, to 45% of their starting temperature, and then to 300 K in a few ps. VASP, in r²SCAN at one k-point, with collinear spin from a ferromagnetic start, then relaxed each glass's atoms and volume at 0 K. So fast a quench leaves more disorder than a real glass has, and the composition may really crystallise or unmix.", "cell": "Number 1 of 4. One cell's values scatter about the glass's.", "atoms_in_the_cell": {"B": 12, "Cr": 9, "Fe": 76}, "structure": {"method": "A learned potential's quench, relaxed in r²SCAN by VASP.", "cubic_cell_side_angstrom": 10.3, "positions_angstrom": {"B": [[9.07, 7.12, 5.87], [1.98, 7.11, 1.48], [4.8, 10.17, 1.49], [9.54, 9.11, 8.4], [7.89, 2.32, 7.79], [5.08, 7.94, 4.0], [8.67, 1.75, 5.02], [2.49, 9.55, 9.91], [0.3, 10.01, 3.52], [1.26, 4.11, 1.13], [1.65, 0.07, 7.22], [7.7, 0.43, 2.44]], "Cr": [[7.85, 0.24, 8.79], [5.39, 5.89, 2.85], [6.15, 4.97, 9.04], [9.69, 4.12, 10.05], [1.26, 5.58, 2.74], [4.73, 7.13, 7.74], [9.29, 3.55, 4.12], [0.88, 3.16, 3.06], [9.59, 6.65, 8.11]], "Fe": [[3.17, 5.32, 6.05], [5.13, 3.64, 4.72], [4.59, 3.08, 9.98], [5.76, 2.28, 7.78], [0.87, 4.47, 7.77], [10.11, 7.23, 1.45], [6.99, 4.78, 0.99], [2.9, 2.22, 4.82], [8.9, 8.98, 2.58], [3.48, 3.13, 7.14], [0.47, 1.5, 4.89], [3.58, 0.33, 6.32], [8.94, 8.69, 10.28], [1.25, 8.25, 3.22], [1.41, 2.05, 7.16], [5.26, 6.27, 5.23], [0.81, 0.22, 9.1], [3.13, 7.28, 10.0], [8.23, 4.32, 8.1], [7.34, 4.84, 3.67], [6.81, 9.37, 0.91], [0.9, 8.1, 9.65], [2.88, 8.97, 1.55], [1.08, 6.67, 5.32], [6.05, 9.81, 3.26], [5.61, 0.8, 9.73], [8.24, 2.94, 1.8], [8.28, 6.32, 10.07], [9.78, 0.35, 6.84], [7.3, 3.4, 5.87], [3.27, 7.9, 5.64], [7.56, 7.06, 1.93], [1.66, 9.77, 5.24], [3.75, 9.64, 3.9], [7.2, 6.36, 6.76], [1.2, 5.77, 10.19], [5.73, 8.93, 5.67], [9.38, 5.01, 1.86], [5.35, 3.59, 2.19], [1.98, 6.67, 7.77], [9.73, 2.15, 8.86], [9.78, 8.69, 4.92], [9.27, 5.15, 5.99], [2.0, 3.12, 9.56], [0.61, 8.55, 7.06], [9.43, 6.43, 3.8], [1.14, 4.07, 5.34], [3.41, 5.26, 1.11], [7.01, 2.09, 3.74], [8.02, 10.15, 4.54], [7.28, 2.7, 9.82], [0.58, 2.01, 0.92], [3.47, 5.05, 8.78], [4.42, 1.53, 3.03], [3.32, 0.97, 8.58], [7.35, 0.93, 6.44], [5.41, 4.58, 6.92], [2.91, 3.02, 1.85], [5.49, 6.66, 0.16], [3.18, 0.99, 0.63], [2.88, 8.9, 7.98], [3.19, 4.52, 3.74], [5.54, 9.9, 7.72], [1.95, 0.79, 2.9], [7.35, 7.59, 4.41], [6.85, 8.01, 8.88], [6.22, 1.49, 1.47], [5.41, 1.17, 5.25], [9.53, 2.83, 6.57], [0.64, 9.86, 1.24], [4.56, 9.08, 9.88], [8.75, 0.75, 0.66], [3.24, 6.97, 3.38], [9.51, 1.24, 2.93], [5.03, 8.09, 1.94], [8.06, 8.74, 6.8]]}}, "density": {"method": "The volume that VASP's r²SCAN gave after the learned potential's quench.", "known_error": "Against 31 measured amorphous metals it was 3% high on average, and its root-mean-square error in a change was 9%.", "g_per_cm3": 7.36}}